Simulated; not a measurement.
{"formula": "U3Ga5", "space_group": "Cmcm", "property": "altermagnetism and spin splitting", "method": {"name": "r²SCAN", "program": "dft", "known_error": "Its classing of a given order agreed with a second analysis for all 137 antiferromagnets in our tests, so it is as sure as the calculated order and structure."}, "notes": ["These values belong to the calculated collinear order, which may well not be the real one, and another order would have others.", "The values leave out spin–orbit coupling.", "The remaining notes are on the crystal's structure and ground state.", "A partly filled 5f shell has several states in r²SCAN, and a calculation can end in one that is up to 0.1 eV per atom above the lowest, with another gap and another ranking of the magnetic orders. In our tests, r²SCAN's volumes for metals with moments on uranium ran from 4% too small to 7% too large.", "The moments on uranium are the spins alone, without the orbital moment, which opposes the spin and is usually as large or larger. The real moments on uranium, and their order, may be quite different, and in many such metals they vanish.", "DFT can miss strong correlation in the 5f bands of uranium, so the real states at the Fermi level may be quite different.", "r²SCAN can give a metal moments that are too large, or that the real one lacks, and can choose the wrong order."], "structure": {"cell": {"a": 9.383, "b": 7.833, "c": 9.319}, "sites": [["U", "4c", 0, 0.1131, 0.25], ["U", "8e", 0.2816, 0, 0], ["Ga", "4c", 0, 0.5103, 0.25], ["Ga", "8f", 0, 0.2168, 0.5574], ["Ga", "8g", 0.2068, 0.7699, 0.25]], "relaxed_in": "r²SCAN", "starting_structure": "a calculated one from the Materials Project"}, "values": {"is_altermagnet": false, "largest_spin_moment_within_a_sphere_μB": 2.47, "best_other_order_less_best_altermagnet_meV_per_magnetic_atom": -51}, "ground_state": {"method": "r²SCAN", "program": "dft", "energy_above_hull_meV_per_atom": 34, "magnetic_order": "antiferromagnetic"}, "notes_on_the_results": {"notes": ["In the calculated order, spins are parallel out to 3.63 Å, and opposed in all of the U2–U2 pairs at 3.96 Å and in none at 4.10 Å. An element's sites are numbered as they come in the structure. The real crystal's pattern can be another.", "It isn't an altermagnet, since a translation takes one spin's atoms to the other's, which makes the two spins' bands the same at every k-point. Of the orders that were searched, the best altermagnet lies 51 meV per U higher. That compares the best order of each sort on the structure and k-points of the search's rougher runs, and so leaves out what each gains by relaxing."]}}